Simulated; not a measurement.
{"formula": "Bi2Sn2Se5", "space_group": "P-3m1", "property": "infrared spectrum", "method": {"name": "r²SCAN+rVV10, from the harmonic vibrations at Γ and the Born charges, with the response to a field in r²SCAN", "program": "dft", "known_error": "In our tests of r²SCAN on 200 measured infrared and Raman lines of 41 crystals, half of the frequencies were within 1.6% and nine in ten within 7%, soft ones worst, but no intensity was compared with a measurement."}, "notes": ["By symmetry, the optical modes are 4A1g + 4Eg, seen in Raman spectra alone; and 4A2u + 4Eu, seen in infrared spectra alone.", "Only a few kinds of bond are examined in naming a mode's motion, so it may also stretch others.", "The lines are at their harmonic, transverse frequencies. Stability away from Γ wasn't calculated. Intensities are areas, averaged over directions and for a mole of the formula as it's written. A relative one has the largest as 100, and is null where symmetry forbids the line. Brackets give the direction of the field that is absorbed. Only the main shares of the kinetic energy are given.", "The remaining notes are on the crystal's structure and ground state.", "Without spin–orbit coupling, the gap in r²SCAN+rVV10 of a compound of Pb, Bi or Po can be far wider than the real one, as it is in PbTe and Bi₂Te₃.", "With spin–orbit coupling a gap in r²SCAN+rVV10 is usually too narrow, so it needn't be nearer the real one than the gap without."], "caution": "Some of these results are doubtful; see the notes after them.", "values": {"infrared_active_lines": 8, "strongest_line_cm-1": 49, "its_intensity_km_per_mol": 4521, "total_intensity_km_per_mol": 5979, "highest_polar_longitudinal_frequency_cm-1": 174, "lines": [{"frequency_cm-1": 25, "symmetry": "Eg", "relative_intensity": null, "raman_active": true, "kinetic_energy": "Bi 73%, Se 20%"}, {"frequency_cm-1": 42, "symmetry": "Eu (⊥ c)", "relative_intensity": 9, "raman_active": false, "kinetic_energy": "Sn 68%, Bi 21%"}, {"frequency_cm-1": 43, "symmetry": "A1g", "relative_intensity": null, "raman_active": true, "kinetic_energy": "Bi 60%, Se 34%"}, {"frequency_cm-1": 49, "symmetry": "Eu (⊥ c)", "relative_intensity": 100, "raman_active": false, "kinetic_energy": "Se 66%, Bi 27%", "motion": "stretches Bi–Se"}, {"frequency_cm-1": 62, "symmetry": "Eg", "relative_intensity": null, "raman_active": true, "kinetic_energy": "Sn 86%"}, {"frequency_cm-1": 74, "symmetry": "A2u (∥ c)", "relative_intensity": 0, "raman_active": false, "kinetic_energy": "Se 39%, Sn 34%, Bi 27%"}, {"frequency_cm-1": 99, "symmetry": "Eg", "relative_intensity": null, "raman_active": true, "kinetic_energy": "Se 84%", "motion": "stretches Bi–Se"}, {"frequency_cm-1": 115, "symmetry": "A1g", "relative_intensity": null, "raman_active": true, "kinetic_energy": "Sn 56%, Se 36%"}, {"frequency_cm-1": 117, "symmetry": "Eu (⊥ c)", "relative_intensity": 3, "raman_active": false, "kinetic_energy": "Se 91%"}, {"frequency_cm-1": 124, "symmetry": "A2u (∥ c)", "relative_intensity": 17, "raman_active": false, "kinetic_energy": "Se 61%, Sn 33%", "motion": "stretches Bi–Se"}, {"frequency_cm-1": 133, "symmetry": "Eu (⊥ c)", "relative_intensity": 3, "raman_active": false, "kinetic_energy": "Se 94%", "motion": "stretches Bi–Se"}, {"frequency_cm-1": 137, "symmetry": "Eg", "relative_intensity": null, "raman_active": true, "kinetic_energy": "Se 91%", "motion": "stretches Bi–Se"}, {"frequency_cm-1": 148, "symmetry": "A2u (∥ c)", "relative_intensity": 0, "raman_active": false, "kinetic_energy": "Se 96%"}, {"frequency_cm-1": 165, "symmetry": "A1g", "relative_intensity": null, "raman_active": true, "kinetic_energy": "Se 62%, Sn 38%"}, {"frequency_cm-1": 174, "symmetry": "A2u (∥ c)", "relative_intensity": 0, "raman_active": false, "kinetic_energy": "Se 66%, Bi 27%", "motion": "stretches Bi–Se"}, {"frequency_cm-1": 176, "symmetry": "A1g", "relative_intensity": null, "raman_active": true, "kinetic_energy": "Se 68%, Bi 32%", "motion": "stretches Bi–Se"}]}, "structure": {"cell": {"a": 4.182, "c": 16.697}, "sites": [["Bi", "2c", 0, 0, 0.3261], ["Sn", "2d", "1/3", "2/3", 0.1061], ["Se", "1a", 0, 0, 0], ["Se", "2d", "1/3", "2/3", 0.4173], ["Se", "2d", "1/3", "2/3", 0.7904]], "relaxed_in": "r²SCAN+rVV10", "starting_structure": "a calculated one, made by putting other elements into a structure from the Materials Project or the Crystallography Open Database and relaxing it with the learned potential PET-OMat"}, "ground_state": {"method": "r²SCAN+rVV10", "program": "dft", "energy_above_hull_meV_per_atom": 18, "magnetic_order": "none"}, "notes_on_the_results": {"notes": ["The Born charges, as means over directions and each element's atoms, are 5.91 for Bi, 4.76 for Sn and −4.27 for Se. A line's dipole needn't follow from the mean Born charges, since their principal values run from 3.20 to 7.27 for Bi, from 3.25 to 5.51 for Sn and from −5.32 to −1.15 for Se.", "Spin–orbit coupling closes the gap in r²SCAN+rVV10, so these values, which leave it out, may be far off."]}, "run_times": {"this_property": ["r²SCAN+rVV10 finite-difference Γ-point phonons with their ground state, 2 runs (9 atoms): 73 s (225 k-points) and 3.3 min (784 k-points) on 16 vCPUs (AMD EPYC).", "r²SCAN DFPT permittivity and Born charges with their ground state (9 atoms, 225 k-points, 2,304-point k-mesh for the density and further k-points of its own for the field's response): 83 s on 16 vCPUs (AMD EPYC).", "Together these used 95 vCPU-minutes."]}}